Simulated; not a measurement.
{"subject": "Segregation of As in place of Si to the coincidence interface of Si-terminated CoSi2(111) with Si-terminated 3C-SiC(111)", "series": ["Guests in place of Si at the coincidence interface of Si-terminated CoSi2(111) with Si-terminated 3C-SiC(111), in which the guest changes", "As in place of Si at the interfaces of CoSi2 (fluorite), in which the other material or the faces that meet changes"], "method": "Plane-wave PAW r²SCAN, at a cutoff of 510 eV, with no spin–orbit coupling, zero-point energy or entropy. The periodic cell has 212 sites and one guest for every 1.10 nm² of the interface, 11.3 Å from its images. Its size is fixed, and its second interface, whose atoms are held, is 12.5 Å away across the CoSi2. The learned potential PET-MAD proposed forms at the interface from 60 starts. r²SCAN relaxed 7 of those forms, mostly the likeliest to be lowest. The perfect crystal, in a cell of 96 sites, was searched likewise. Throughout, the perfect crystal included, the guest replaces one Si atom. It may prefer another sort of site, which isn't compared here. A guest beside a vacancy wasn't tried, and a large one may lie lower there. Nor was it tried on the sites of the SiC or inside that, where it may lie lower. Relaxations ran to 0.015 eV/Å, looser than the program's default, on 4 k-points with a Gaussian smearing of 0.25 eV. Each energy is a single point on 25 k-points, at a smearing of 0.15 eV, with a search for lower electronic states, extrapolated to no smearing. In those the program solves a few k-points and interpolates to the rest, which isn't its default, and the search's trials take a coarser mesh. The other cells' meshes are about as dense. The other methods are such single points on r²SCAN's lowest structures, scaled to their own volume of CoSi2: PBEsol (390 eV, lengths × 0.9993) and RPBE (390 eV, lengths × 1.0144). Neighbours are an element's atoms up to 1.25 times as far as its nearest. A segregation energy is a form's energy less that of the guest's lowest form in the perfect crystal, so a negative one means that the interface binds it. Whether the guest would dissolve or precipitate isn't tested.", "known_errors": "In our tests on 6 cases at interfaces, twice the area moved the lowest segregation energy by 0.04 eV on average (8% of the mean size, and at most 0.11 eV), and the change in the work of separation by 0.07 eV on average (8% of the mean size, and at most 0.18 eV). Harder searches on other potentials found a form over 0.05 eV lower, in the bulk or at the interface, in none of 20 random cases, and on the faces in 4 of 20. None of those tests had a compound wire or SiO2. ", "lab_check": "Too few measurements could be compared to pass or fail our segregation energies at interfaces. Against the only one, a loosely measured enthalpy at Al's interface with Al₂O₃, r²SCAN bound the guest too weakly, by 57% of the measured size.", "clean_interface": {"method": "r²SCAN", "surface_cells_of_wire_and_partner": [9, 13], "angle_between_their_shortest_lattice_vectors_deg": 13.9, "wire_strain_percent": 0, "partner_principal_strains_percent": [1.5, 1.5], "wire_thickness_A": 12.5, "partner_thickness_A": 10.2, "wire_atoms_in_a_full_layer": 27, "wire_atoms_added_at_the_interface": 0, "wires_outer_layers": [{"atoms": 27, "spacing_from_the_partners_first_layer_A": 2.81}], "pairs_across_the_interface": {"Co-C": {"shortest_A": 3.48}, "Co-Si": {"shortest_A": 2.53, "within_2.84_A": {"pairs_per_nm2": 5.4, "mean_A": 2.58}}, "Si-C": {"shortest_A": 2.94}, "Si-Si": {"shortest_A": 2.36, "within_2.66_A": {"pairs_per_nm2": 8.2, "mean_A": 2.46}}}, "a_layer_of_the_wire": "It has 3 planes, over which its values are means. The outermost plane is 2.18 Å from the partner's first layer.", "work_of_separation_J_m2": 2.98, "work_of_parting_one_layer_within_the_wire_J_m2": 3.09, "found_by": "learned potentials' searches over translations and the number of the wire's formula units, with the lowest forms relaxed in r²SCAN. The orientation and termination were chosen, and the interface was kept sharp."}, "in_the_perfect_crystal": [{"form": "in place of Si", "r²SCAN": {"site_without_the_guest": {"neighbours": "4 Co at a mean 2.30 Å and 6 Si at a mean 2.66 Å", "Voronoi_volume_A3": 13.5}, "guest_to_neighbours_A": {"Co": [2.3, 2.3, 2.3, 2.31], "Si": [2.71, 2.71, 2.72, 2.72, 2.72, 2.72]}, "guest_Voronoi_volume_A3": 14.0, "largest_move_of_the_host_A": 0.06, "guest_Bader_charge_e": -0.2, "guest_Hirshfeld_moment_muB": 0.0}, "PBEsol": {"guest_Hirshfeld_moment_muB": 0.0}, "RPBE": {"guest_Hirshfeld_moment_muB": 0.0}}], "at_the_interface": [{"form": "in place of Si, 1.1 Å from the plane (the roomiest site)", "such_places_per_nm2": 2.72, "r²SCAN": {"site_without_the_guest": {"neighbours": "3 Co at a mean 2.28 Å and 4 Si at a mean 2.50 Å", "Voronoi_volume_A3": 14.6}, "guest_to_neighbours_A": {"Co": [2.29, 2.3, 2.32], "Si": [2.36, 2.58, 2.62, 2.77]}, "guest_Voronoi_volume_A3": 15.3, "largest_move_of_the_host_A": 0.09, "guest_Bader_charge_e": -0.63, "guest_Hirshfeld_moment_muB": 0.0, "segregation_energy_eV": -0.72}, "PBEsol": {"guest_Hirshfeld_moment_muB": 0.0}, "RPBE": {"guest_Hirshfeld_moment_muB": 0.0}}, {"form": "in place of Si, 1.0 Å from the plane", "such_places_per_nm2": 2.72, "r²SCAN": {"site_without_the_guest": {"neighbours": "3 Co at a mean 2.25 Å, 4 Si at a mean 2.55 Å and 2 C at a mean 3.29 Å", "Voronoi_volume_A3": 13.8}, "guest_to_neighbours_A": {"Co": [2.27, 2.29, 2.3], "Si": [2.37, 2.47, 2.75, 2.88], "C": [2.93, 3.54, 3.65]}, "guest_Voronoi_volume_A3": 14.6, "largest_move_of_the_host_A": 0.09, "guest_Bader_charge_e": -0.64, "guest_Hirshfeld_moment_muB": 0.0, "segregation_energy_eV": -0.62}}, {"form": "in place of Si, 1.1 Å from the plane", "such_places_per_nm2": 2.72, "r²SCAN": {"site_without_the_guest": {"neighbours": "3 Co at a mean 2.19 Å and 6 Si at a mean 2.68 Å", "Voronoi_volume_A3": 13.2}, "guest_off_that_site_A": 0.43, "guest_to_neighbours_A": {"Co": [2.26, 2.27, 2.32], "Si": [2.42, 2.48, 2.78, 2.83, 2.9], "C": [2.95, 3.36, 3.63]}, "guest_Voronoi_volume_A3": 14.4, "largest_move_of_the_host_A": 0.48, "guest_Bader_charge_e": -0.52, "guest_Hirshfeld_moment_muB": 0.0, "segregation_energy_eV": -0.2}}, {"form": "in place of Si, 2.5 Å from the plane", "such_places_per_nm2": 2.72, "r²SCAN": {"site_without_the_guest": {"neighbours": "4 Co at a mean 2.33 Å and 6 Si at a mean 2.60 Å", "Voronoi_volume_A3": 13.0}, "guest_to_neighbours_A": {"Co": [2.28, 2.29, 2.33, 2.45], "Si": [2.48, 2.6, 2.61, 2.74, 2.75, 2.85]}, "guest_Voronoi_volume_A3": 13.6, "largest_move_of_the_host_A": 0.08, "guest_Bader_charge_e": -0.33, "guest_Hirshfeld_moment_muB": 0.0, "segregation_energy_eV": 0.14}}, {"form": "in place of Si, 2.5 Å from the plane", "such_places_per_nm2": 2.72, "r²SCAN": {"site_without_the_guest": {"neighbours": "4 Co at a mean 2.32 Å and 6 Si at a mean 2.61 Å", "Voronoi_volume_A3": 13.0}, "guest_to_neighbours_A": {"Co": [2.28, 2.29, 2.32, 2.4], "Si": [2.54, 2.57, 2.62, 2.71, 2.78, 2.85]}, "guest_Voronoi_volume_A3": 13.6, "largest_move_of_the_host_A": 0.08, "guest_Bader_charge_e": -0.28, "guest_Hirshfeld_moment_muB": 0.0, "segregation_energy_eV": 0.17}}, {"form": "in place of Si, 2.5 Å from the plane (the tightest site)", "such_places_per_nm2": 0.91, "r²SCAN": {"site_without_the_guest": {"neighbours": "4 Co at a mean 2.31 Å and 6 Si at a mean 2.59 Å", "Voronoi_volume_A3": 12.8}, "guest_to_neighbours_A": {"Co": [2.26, 2.33, 2.33, 2.33], "Si": [2.63, 2.63, 2.63, 2.68, 2.68, 2.69]}, "guest_Voronoi_volume_A3": 13.5, "largest_move_of_the_host_A": 0.08, "guest_Bader_charge_e": -0.25, "guest_Hirshfeld_moment_muB": 0.0, "segregation_energy_eV": 0.22}}], "lowest_form": {"segregation_energy_eV": {"r²SCAN": -0.72, "PBEsol": -0.68, "RPBE": -0.65}, "agreement": "The methods agree on the sign. In r²SCAN, PBEsol and RPBE the interface binds the guest. They span 0.07 eV, or 10% of the largest."}, "cohesion": {"method": "The cell is parted between its two materials by 13 Å of vacuum, with a dipole correction, and relaxed. The change in the work of separation is the guest's energy on the faces less that in its lowest form at the interface (Rice and Wang's measure), so a positive one strengthens it and a negative one embrittles it. This is ideal brittle parting, with no plasticity, and it matters only as far as the guest gathers there. r²SCAN relaxed 2 of the potential's forms on the faces. The two materials stay joined at the cell's second interface.", "lab_check": "This sort missed its lab check, of the sign of a guest's effect on adhesion. With the guest in the lowest form that counted on either face, r²SCAN (in some cases r²SCAN+rVV10) had the right sign in 12 of 13 cases where it lowers a measured adhesion, and in 6 of 11 where it raises one (3 of 11 before we found values on oxides' faces unsound, and stopped counting them). With the guest kept on the wire's face those were 9 of 13 and 9 of 11. Most of the measurements are loose, and a bare face can be far more reactive than a real one.", "doubts": ["Some of these results are doubtful; see the notes after them."], "with_the_guest_on_the_face_of_the_wire": {"form": "in place of Si, 0.2 Å beyond the outermost plane of the face of CoSi2", "r²SCAN": {"site_without_the_guest": {"neighbours": "3 Co at a mean 2.27 Å and 3 Si at a mean 2.62 Å"}, "guest_to_neighbours_A": {"Co": [2.33, 2.33, 2.33], "Si": [2.75, 2.76, 2.79]}, "largest_move_of_the_host_A": 0.05, "guest_Bader_charge_e": -0.15, "guest_Hirshfeld_moment_muB": 0.0, "change_in_work_function_eV": -0.06, "segregation_energy_eV": -1.51}, "PBEsol": {"guest_Hirshfeld_moment_muB": 0.0}, "RPBE": {"guest_Hirshfeld_moment_muB": 0.0}, "change_in_work_of_separation_eV_per_guest": {"r²SCAN": -0.79, "PBEsol": -0.72, "RPBE": -0.8}, "at_this_coverage": {"r²SCAN": {"J_m2": -0.11, "percent_of_the_clean_work": -3.9}}, "agreement": "The methods agree on the sign. In r²SCAN, PBEsol and RPBE it lowers the work of separation of the interface. They span 0.08 eV, or 10% of the largest."}, "with_the_guest_on_the_face_of_the_other_material": {"form": "1.9 Å beyond the outermost plane of the face of SiC, with one Si site left empty on the other face", "r²SCAN": {"site_without_the_guest": {"neighbours": "3 Co at a mean 2.27 Å and 3 Si at a mean 2.62 Å"}, "guest_to_neighbours_A": {"Si": [2.49, 2.5, 2.5], "C": [3.15, 3.15, 3.15]}, "largest_move_of_the_host_A": 0.14, "guest_Bader_charge_e": -0.57, "guest_Hirshfeld_moment_muB": 0.04, "change_in_work_function_eV": 0.01, "segregation_energy_eV": -1.34}, "PBEsol": {"guest_Hirshfeld_moment_muB": 0.06}, "RPBE": {"guest_Hirshfeld_moment_muB": 0.05}, "change_in_work_of_separation_eV_per_guest": {"r²SCAN": -0.62, "PBEsol": -0.72, "RPBE": -1.14}, "at_this_coverage": {"r²SCAN": {"J_m2": -0.09, "percent_of_the_clean_work": -3.0}}, "agreement": "The methods agree on the sign. In r²SCAN, PBEsol and RPBE it lowers the work of this parting, which isn't the easiest. They span 0.52 eV, or 46% of the largest."}, "notes_on_the_results": {"doubts": ["In r²SCAN, PBEsol and RPBE, on the faces, the cell without the guest is magnetic, and the guest can change its moments."]}}, "structure": {"about": "The lowest form at the interface, relaxed in r²SCAN, in Å, from the guest outwards. The interface is normal to z.", "cell": [[11.276, 0.0, 0.0], [-5.638, 9.765, 0.0], [0.0, 0.0, 22.622]], "atoms": "As 0.00 0.00 0.00; Co 1.88 1.04 -0.80; Co -1.91 0.99 -0.81; Co -0.14 -2.27 -0.46; Si 0.36 0.33 2.30; Si 1.80 -1.15 -1.44; Si -0.04 2.16 -1.48; Si -2.03 -1.25 -1.41; C 0.87 -1.43 2.75; C -1.38 0.86 2.83; Si -0.44 -2.64 2.04; Si -2.70 -0.37 2.23; C 1.66 1.58 2.83; Si -0.06 -2.23 -2.88; Si -3.64 -0.17 0.05; Si 1.78 3.20 -0.08; Si -1.91 3.14 -0.08; Si 1.84 1.04 -3.02; Si 1.77 -3.26 -0.04; Si -1.93 1.01 -3.02; Si 3.74 0.12 0.04; Si -1.80 2.61 2.21; Si 2.65 -1.98 2.09; Si -1.96 -3.40 -0.03; C -2.19 -2.12 2.77; Co 3.60 -2.08 -0.35; Si 3.38 1.04 2.22; Si 1.25 3.35 2.21; Co -0.05 2.10 -3.72; Co 1.83 -1.15 -3.70; Co -1.95 -1.18 -3.66; Co -0.08 4.32 -0.77; Si -0.06 -0.07 -4.48; Si -3.76 2.14 -1.42; Si 3.80 2.11 -1.39; Co -3.89 -2.40 -0.36; Si -0.05 -4.40 -1.41; C -0.48 3.84 2.83; C 3.85 -0.69 2.87; Si 0.82 -1.44 4.67; Si -1.38 0.85 4.72; Si 3.70 -2.21 -2.84; C -0.06 -4.42 2.68; Si -0.07 4.29 -3.00; Si 1.67 1.59 4.72; Si -3.53 -3.30 2.09; C -4.44 0.09 2.87; Si -3.84 -2.27 -2.84; C -3.58 3.04 2.75; C -0.92 -0.91 5.30; C 3.00 -3.73 2.76; Si -2.21 -2.15 4.67; Co -5.50 1.04 -0.36; Co 3.75 2.11 -3.66; Si -4.94 1.78 2.09; Co -3.82 2.10 -3.70; C -0.06 2.09 5.33; C 2.10 -0.18 5.32; Co -0.06 -4.40 -3.67; Si 1.84 3.19 -4.48; Co -3.81 4.36 -0.47; Si -1.94 3.20 -4.48; Si 3.67 -4.33 -1.39; Si 3.74 -0.05 -4.48; Si 5.59 -1.15 -1.28; Si 1.83 -3.31 -4.47; Si -3.83 -0.10 -4.48; Si -1.95 -3.32 -4.47; C 2.52 4.66 2.75; Si -0.49 3.85 4.71; Si 3.83 -0.68 4.75; Si 5.57 -1.17 2.38; C 1.24 -3.19 5.27; C -3.11 1.36 5.32; Si -1.91 -1.12 -5.93; Si -0.05 2.10 -5.99; Si 5.40 -3.38 0.05; Si 1.89 -1.09 -5.99; Si -0.06 -4.42 4.60; Si -5.66 1.02 -2.83; Si -3.81 4.28 -2.88; Si -5.61 3.20 -0.05; Si -4.42 0.10 4.75; Si -3.96 4.77 2.02; Si -3.56 3.09 4.66; Si 2.98 -3.70 4.66; Si 4.77 -4.17 2.22; C 2.97 2.85 5.30; Co 5.58 -1.15 -3.59; Co 3.68 -4.38 -3.65; C -1.78 -3.91 5.27; Co -0.03 -0.03 -6.81; C -3.94 -1.65 5.31; Si 2.54 4.62 4.66; C -2.23 4.33 5.30; C 4.27 -2.44 5.31; C 6.03 -2.89 2.87; Si 3.67 2.11 -5.93; Si -0.94 -0.91 7.21; Si -3.80 2.01 -5.99; Si -0.06 -4.41 -5.93; C 5.11 0.61 5.31; Si -0.06 2.09 7.21; Si 2.09 -0.19 7.22; C -6.63 2.35 2.76; Si 0.00 -2.21 -7.25; Co 1.78 3.19 -6.81; Co -1.92 3.14 -6.81; Co -1.95 -3.27 -6.79; Co 1.87 -3.34 -6.79; Co -3.77 -0.19 -6.83; Co 3.78 0.03 -6.83; C 0.36 0.34 7.82; Si 5.55 -3.30 -4.48; Si -5.68 3.19 -4.47; Si 1.85 1.02 -7.63; Si -1.95 0.99 -7.63; Si 1.24 -3.18 7.18; Si -3.12 1.37 7.22; Si 6.03 -2.91 4.75; Si 5.58 -1.16 -5.95; C -0.48 -2.66 7.81; C -5.28 3.60 5.27; Si 3.71 -4.45 -5.93; C -2.68 -0.36 7.84; Si 2.98 2.84 7.21; Si -1.78 -3.90 7.18; Si -3.94 -1.64 7.19; Si -6.59 2.36 4.66; Si -7.06 4.13 2.02; C -1.79 2.61 7.82; C 2.55 -1.95 7.81; C 1.25 3.33 7.82; C 3.38 1.06 7.84; Co -7.49 4.23 -0.46; Si 3.65 -2.09 -7.62; Si -2.22 4.35 7.21; Si 4.28 -2.44 7.19; Si -0.08 4.30 -7.63; Si 7.49 -4.46 -1.42; Si 5.11 0.60 7.19; Si -3.92 -2.36 -7.62; Si -0.08 0.02 -9.08; Si -7.56 4.27 -2.88; C -3.50 -3.38 7.81; Si -3.82 4.21 -7.25; Co 5.45 -3.31 -6.83; C -4.88 1.85 7.81; Co 7.46 -4.40 -3.70; Co -5.73 3.15 -6.79; Si -5.54 0.99 -7.62; C 6.46 -4.67 5.32; C 5.58 -1.16 7.73; Si -5.28 3.60 7.18; Co -0.30 -2.28 -9.40; Si 0.36 0.33 9.70; Si 1.77 -3.06 -9.06; Si 1.74 3.12 -9.08; Si -1.85 3.15 -9.08; Si -3.70 -0.38 -9.10; Si 3.91 0.19 -9.10; Si -2.15 -3.51 -9.06; C -3.97 4.84 7.81; C 4.75 -4.18 7.84; Si -0.46 -2.64 9.72; Si -2.70 -0.31 9.76; Si -1.80 2.62 9.70; Si 2.62 -1.99 9.71; Co 1.92 1.02 -10.06; Co -1.98 0.92 -10.06; Si 1.26 3.34 9.70; Si 3.34 1.01 9.76; C 0.88 -1.42 10.25; Si 7.37 -4.38 -5.99; C -1.35 0.91 10.39; C 1.61 1.57 10.39; C -2.17 -2.04 10.28; Si 1.30 -1.23 -10.57; Co 3.45 -1.74 -10.02; Si 6.48 -4.66 7.21; Si -2.09 -1.56 -10.51; Si -3.50 -3.31 9.71; Si -0.06 2.10 -10.69; Co -0.12 4.35 -10.06; Si 5.25 -3.28 -9.10; Si -5.44 3.09 -9.06; Si -4.93 1.82 9.71; C 3.89 -0.77 10.32; Co -3.73 4.49 -9.40; C -0.44 3.80 10.39; Si 5.58 -1.16 9.58; Si -0.06 -4.41 -10.34; C -0.06 -4.41 10.36; C -4.52 0.11 10.32; C -7.01 4.11 7.81; C -3.57 3.04 10.25; Co -5.14 0.97 -10.02; Si -7.62 4.31 -7.25; C 3.05 -3.77 10.28; Si -3.62 2.59 -10.57; Si 4.12 2.17 -10.51; C 2.51 4.67 10.25; Si -3.96 4.81 9.72; Si 4.82 -4.18 9.76; Si 3.42 -4.08 -10.51; Si 5.58 -1.16 -10.58; C 6.09 -2.81 10.32; C -6.70 2.33 10.28; Co 7.14 -2.71 -10.02; Co -7.43 4.07 -9.40; Si -7.03 4.12 9.72; Si 7.78 -4.83 -10.57"}, "run_times": ["relaxations with the learned potential PET-MAD, which propose the guest's sites, 3 runs (96 to 212 atoms): 84 to 500 s each on 16 vCPUs (AMD EPYC, Intel Xeon).", "r²SCAN relaxation, 12 runs (96 to 212 atoms): 70 to 902 s each on 8 vCPUs (AMD EPYC, Intel Xeon).", "r²SCAN single point, with a search for lower electronic states, in the DFT code, 2 runs (96 atoms): 477 to 1,445 s each on 8 vCPUs (AMD EPYC, Intel Xeon).", "PBEsol stresses of the perfect crystal, for its lattice, in the DFT code (3 atoms): 6 s on 16 vCPUs (AMD EPYC).", "PBEsol single point, with a search for lower electronic states, in the DFT code, 2 runs (96 atoms): 176 to 616 s each on 8 vCPUs (AMD EPYC, Intel Xeon).", "RPBE stresses of the perfect crystal, for its lattice, in the DFT code (3 atoms): 6 s on 16 vCPUs (AMD EPYC).", "RPBE single point, with a search for lower electronic states, in the DFT code, 2 runs (96 atoms): 163 to 253 s each on 8 vCPUs (AMD EPYC).", "r²SCAN single point, with a search for lower electronic states, in the DFT code, 7 runs (212 atoms): 682 to 1,468 s each on 16 vCPUs (AMD EPYC, Intel Xeon).", "PBEsol single point, with a search for lower electronic states, in the DFT code, 2 runs (212 atoms): 323 to 337 s each on 16 vCPUs (AMD EPYC).", "RPBE single point, with a search for lower electronic states, in the DFT code, 2 runs (212 atoms): 347 to 403 s each on 16 vCPUs (AMD EPYC, Intel Xeon).", "r²SCAN relaxation, 5 runs (212 atoms): 447 to 1,402 s each on 16 vCPUs (AMD EPYC, Intel Xeon).", "r²SCAN single point, with a search for lower electronic states, in the DFT code, 2 runs (212 atoms): 37 to 103 s each on one H200.", "r²SCAN relaxation (212 atoms): 20 s on one H200.", "r²SCAN single point, with a search for lower electronic states, in the DFT code, 2 runs (212 atoms): 918 to 2,861 s each on 32 vCPUs (Intel Xeon).", "r²SCAN relaxation (212 atoms): 22 s on one H100.", "r²SCAN single point, with a search for lower electronic states, in the DFT code, 2 runs (212 atoms): 49 to 68 s each on one H100.", "PBEsol single point, with a search for lower electronic states, in the DFT code, 2 runs (212 atoms): 29 to 57 s each on one H100.", "PBEsol single point, with a search for lower electronic states, in the DFT code (212 atoms): 22 s on one H200.", "RPBE single point, with a search for lower electronic states, in the DFT code, 2 runs (212 atoms): 26 to 53 s each on one H100.", "RPBE single point, with a search for lower electronic states, in the DFT code (212 atoms): 21 s on one H200."]}